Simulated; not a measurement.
{"series": "Guests put into the same voids of amorphous Ir₄₅Ta₅₅, in which only the guest changes", "guest": "Ga", "host": "amorphous Ir₄₅Ta₅₅", "what": "One extra Ga atom, put in turn into each cell's roomiest void and the roomiest that lies 4.5 Å or more from that, and the lowest way that was found out of the place in which it comes to rest. That can be the site of a host atom, which it has pushed away. These are single hops, often uphill or with neighbours moving too, and not a path across the film.", "method": "Plane-wave PAW DFT in our DFT code, in neutral cells at the host's own lattice, with a Gaussian smearing of 0.1 eV and no vibrational terms. r²SCAN relaxed the atoms to about 0.025 eV/Å, and ran climbing-image elastic bands to 0.06, at the one k-point (¼, ¼, ¼) and without the program's default test that a top has only one unstable direction. Its energies are single points with a search for lower electronic states, on a shifted 2×2×2 mesh, with a smooth cutoff centred on 570 eV, and are extrapolated to no smearing. PBEsol and RPBE have the same structures, scaled to the host's volume in that functional, with no relaxation or search of their own, so a very low barrier can come out negative. They start from r²SCAN's state, or for a foreign guest from V to Ni afresh, with a moment on it.", "search": "The learned potential PET-MAD-S 1.6 let the guest fall, up to six times, to any lower state that it found within 2 Å or behind a barrier under 0.3 eV. It then pulled it in up to 16 directions until it rested in a well 2 Å or more away, and relaxed up to six of those paths. r²SCAN ran up to four of the lowest. From r²SCAN's start, another learned potential then made bands to up to 32 points around the guest, and r²SCAN ran up to three of the lowest. Where r²SCAN met a lower start, both searches proposed again from there, for up to six rounds in all. r²SCAN's lowest band from the last start that moves the guest 1.8 Å or more is given, with any that ends in a well preferred.", "definitions": "The solution energy is the cell's with the guest, less the host's and that of an atom of the guest's element. Where the host relaxed to a lower state once the guest was taken out, that state is the reference (host_settled_by_eV). The barrier is the path's top over its start, and the top over the element is the sum of those two. Any settling of the glass along the path counts in its top and end. An element's reference is its crystal, relaxed in each functional: orthorhombic (α) Ga. A rate is (kT/h) exp(−barrier/kT), with that prefactor assumed, for a guest that is already at the start. It ignores the hop back, and so is no rate of diffusion. Neighbours lie within 0.45 Å of the sum of the two covalent radii. Charges and volumes are Bader's, and are null where the program warned of unstable basins at or beside the guest, and for Be, whose charges proved erratic. Moments are Hirshfeld's, and in a host that is otherwise no magnet a small one on the cell alone may be an artefact. atoms_near lists those within 3.6 Å of the guest, by their x, y and z from it in Å. band is at the one k-point, and gives each image's distance of the guest from its start in Å, and its energy in eV. Of the other bands, an unfinished one was usually stopped as too high, so its top is no saddle, and one to no well ends under 0.05 eV below its top. band's_warnings are the program's own codes. estimated_change_at_a_relaxed_volume_eV comes from the pressures and the bulk modulus, and isn't included in any value.", "lab_check": "This missed its check. In 16 scored cases in glasses of metals alone, the main method's mean barrier was on average 48% from the measured activation energy of diffusion (Hahn et al., 1987; Dörner and Mehrer, 1991; Sharma et al., 1994; Faupel et al., 2003; Rigoni et al., 2024), and too low in all, where our mark was 20%. So these single hops' barriers and rates shouldn't be taken for those of long-range diffusion. Changes between guests in one glass were off by a mean of 0.18 eV, or 65% of their measured size, and 8 of the 8 over 0.3 eV had the right sign. Ag's mean barrier in CuZr was 32% over a doubtful measurement that we had set aside beforehand. No solution energy was checked.", "known_errors": "Sites differ, so in nitrides and carbides a case's mean solution energy has a standard error of about 0.24 eV (34% of its typical size), and its mean barrier one of 0.23 eV (18%). In other hosts those are 0.16 eV (26%) and 0.18 eV (16%). A missed path leaves a barrier too high, and a missed site leaves a solution energy too high and usually its barrier too low. A settling of the glass that no run exposed counts as binding, and leaves a solution energy too low. The later rounds of the search lowered the first round's top by over 0.1 eV in 161 of 791 voids. In 5% of hops the motion across the top is chiefly the host's, so the barrier of the guest's own step may differ. In 15 cases, a search twice as hard from another seed moved 90 solution energies by a mean of 0.24 eV (31% of their mean size): 22 down and 14 up by over 0.1 eV, and at worst by 2.0. It moved 88 barriers by a mean of 0.29 eV (22% of their mean size): 22 down and 24 up by over 0.1 eV, and at worst by 2.5. It moved those 15 cases' mean barriers by a mean of 0.16 eV (12% of their mean size). Going from the one k-point to the mesh moved 1309 barriers of voids and vacancies by a mean of 0.05 eV (5% of their mean size), and a 3×3×3 mesh then moved 16 voids' barriers by a mean of 0.02 eV (1% of their mean size). VASP's r²SCAN, on the same structures, differed from 23 barriers by a mean of 0.005 eV (0.5% of their mean size). The test of a top's order left 13 voids' barriers unchanged, 12 of them in metallic glasses. Three more, in trial cells of nitrides, gave no comparison, as the repeat found a lower start. No larger cell was tried.", "the_host": {"cells": "3 periodic cells with no surface, chosen from four or five for a low energy and no strong Bragg peak, though so small a cell can be partly ordered or demixed. Learned potentials quenched them from the melt (NEP89, under 1 GPa, at about 40 and 100 K/ps; PET-MAD-S 1.6 at about 70 K/ps). The learned PET-MAD-S 1.6 annealed each briefly and kept whichever of 630 or more local disturbances, swaps of unlike atoms among them, lowered it, and r²SCAN relaxed it to about zero stress. Such a glass can still settle further, and a deposited film can be more porous, less pure or crystalline.", "atoms_in_a_cell": {"Ir": 45, "Ta": 55}, "in_r²SCAN_without_spin": {"density_g_cm3": 18.39, "one_cell's_rough_bulk_modulus_GPa": 260, "states_at_the_Fermi_level_per_eV_and_atom": 0.63, "mean_Bader_charges_e": {"Ir": -1.43, "Ta": 1.17}}}, "over_the_voids": {"solution_energy_eV": {"count": 6, "mean": {"r²SCAN": -0.23, "PBEsol": -0.35, "RPBE": -0.12}, "r²SCAN's_range": [-1.03, 0.49], "r²SCAN's_standard_error": 0.25, "methods'_agreement_beyond_0.05_eV": {"on_each_member's_sign": {"agree": 6, "disagree": 0}, "on_each_pair's_order": {"agree": 13, "disagree": 0, "too_close_to_tell": 2}}}, "barrier_eV": {"count": 6, "mean": {"r²SCAN": 1.43, "PBEsol": 1.41, "RPBE": 1.36}, "r²SCAN's_range": [0.48, 2.18], "r²SCAN's_standard_error": 0.25, "methods'_agreement_beyond_0.05_eV": {"on_each_member's_sign": {"agree": 6, "disagree": 0}, "on_each_pair's_order": {"agree": 15, "disagree": 0}}}, "top_over_the_element_eV": {"count": 6, "mean": {"r²SCAN": 1.2, "PBEsol": 1.07, "RPBE": 1.24}, "r²SCAN's_range": [0.68, 2.41], "r²SCAN's_standard_error": 0.25, "methods'_agreement_beyond_0.05_eV": {"on_each_member's_sign": {"agree": 6, "disagree": 0}, "on_each_pair's_order": {"agree": 13, "disagree": 0, "too_close_to_tell": 2}}}}, "voids": [{"cell": 1, "took_the_site_of_a_host_atom": "Ir", "solution_energy_eV": {"r²SCAN": 0.48, "PBEsol": 0.39, "RPBE": 0.58}, "barrier_eV": {"r²SCAN": 0.48, "PBEsol": 0.46, "RPBE": 0.45}, "top_over_the_element_eV": {"r²SCAN": 0.95, "PBEsol": 0.85, "RPBE": 1.03}, "end_over_start_eV": {"r²SCAN": 0.1, "PBEsol": -0.14, "RPBE": 0.05}, "log10_of_the_hop's_rate_per_s": {"100 °C": {"r²SCAN": 6.5, "PBEsol": 6.7, "RPBE": 6.8, "spread": 0.3}, "400 °C": {"r²SCAN": 9.6, "PBEsol": 9.7, "RPBE": 9.8, "spread": 0.2}}, "in_r²SCAN": {"start's_distance_from_the_void_Å": 1.5, "at_the_start": {"neighbours": {"Ir": {"count": 1, "shortest_Å": 2.49, "mean_Å": 2.49}, "Ta": {"count": 9, "shortest_Å": 2.54, "mean_Å": 2.88}}, "charge_e": -0.47, "volume_Å³": 15.7, "moment_μB": 0.0, "atoms_near": "Ir -0.28 1.77 -1.73; Ta 0.28 -0.04 2.53; Ta -0.30 -1.75 -1.95; Ta -1.81 -2.11 0.60; Ta 2.02 0.28 -2.03; Ta -2.40 -0.02 -1.62; Ta -0.83 2.67 0.84; Ta 2.75 0.55 0.99; Ta -2.81 0.57 1.18; Ta 0.91 -2.99 0.43; Ta 1.85 2.82 -0.33; Ir 2.91 -1.74 -0.72"}, "host_atoms_displaced_over_1_Å_at_the_start": {"Ir": 1}, "rise_in_the_cell's_pressure_on_insertion_GPa": 2.03, "estimated_change_at_a_relaxed_volume_eV": {"solution_energy": -0.09, "barrier": 0.01}, "at_the_top": {"neighbours": {"Ir": {"count": 3, "shortest_Å": 2.39, "mean_Å": 2.53}, "Ta": {"count": 6, "shortest_Å": 2.51, "mean_Å": 2.69}}, "charge_e": -0.3, "volume_Å³": 13.1, "moment_μB": 0.0, "atoms_near": "Ir -1.05 1.90 -0.99; Ta 0.14 -2.50 0.10; Ta -0.73 1.27 2.08; Ir 2.11 -1.04 -1.02; Ta -1.06 -1.01 -2.18; Ir 1.60 -0.84 1.94; Ta 2.10 1.57 0.59; Ta 1.12 0.99 -2.48; Ta -2.61 -1.26 0.21; Ir -1.02 -1.63 2.45"}, "moving_most_across_the_top": "Ir, 2.4 Å from the guest", "at_the_end": {"neighbours": {"Ir": {"count": 3, "shortest_Å": 2.48, "mean_Å": 2.59}, "Ta": {"count": 6, "shortest_Å": 2.63, "mean_Å": 2.8}}, "charge_e": -0.26, "volume_Å³": 14.6, "moment_μB": 0.0}, "jump_Å": 2.22, "neighbours_left_behind": 5, "other_atoms_that_moved_over_1_Å": ["Ir 1.9", "Ta 1.8"], "band": [[0.0, 0.0], [0.2, 0.16], [0.6, 0.35], [1.0, 0.46], [1.3, 0.46], [1.4, 0.34], [1.4, 0.39], [1.6, 0.43], [2.0, 0.25], [2.2, 0.06]], "other_bands'_tops_eV": ["0.67 (unfinished)", "1.52 (unfinished)", "2.62 (unfinished)"], "moved_with_spin": false, "rise_in_the_cell's_pressure_from_start_to_top_GPa": -0.13}}, {"cell": 1, "solution_energy_eV": {"r²SCAN": -0.27, "PBEsol": -0.37, "RPBE": -0.11}, "barrier_eV": {"r²SCAN": 1.41, "PBEsol": 1.47, "RPBE": 1.32}, "top_over_the_element_eV": {"r²SCAN": 1.14, "PBEsol": 1.1, "RPBE": 1.21}, "end_over_start_eV": {"r²SCAN": 1.15, "PBEsol": 1.28, "RPBE": 1.13}, "log10_of_the_hop's_rate_per_s": {"100 °C": {"r²SCAN": -6.1, "PBEsol": -6.9, "RPBE": -5.0, "spread": 1.9}, "400 °C": {"r²SCAN": 2.6, "PBEsol": 2.2, "RPBE": 3.2, "spread": 1.0}}, "in_r²SCAN": {"start's_distance_from_the_void_Å": 1.0, "at_the_start": {"neighbours": {"Ir": {"count": 4, "shortest_Å": 2.66, "mean_Å": 2.82}, "Ta": {"count": 7, "shortest_Å": 2.47, "mean_Å": 2.75}}, "charge_e": -0.4, "volume_Å³": 13.9, "moment_μB": 0.0, "atoms_near": "Ta 1.40 0.73 -1.90; Ta 0.24 0.29 2.55; Ta -2.39 -0.41 0.92; Ta -0.05 -2.52 0.86; Ir 1.01 2.39 0.58; Ir 0.16 -1.85 -1.93; Ta -1.74 0.16 -2.23; Ta 2.71 0.56 0.76; Ir -0.96 2.47 -1.20; Ir -1.49 2.09 1.61; Ta 2.54 -1.87 -0.80; Ir -2.26 -2.19 -0.95"}, "host_atoms_displaced_over_1_Å_at_the_start": {}, "rise_in_the_cell's_pressure_on_insertion_GPa": 1.64, "estimated_change_at_a_relaxed_volume_eV": {"solution_energy": -0.06, "barrier": -0.05}, "at_the_top": {"neighbours": {"Ir": {"count": 2, "shortest_Å": 2.98, "mean_Å": 3.01}, "Ta": {"count": 7, "shortest_Å": 2.41, "mean_Å": 2.73}}, "charge_e": -0.57, "volume_Å³": 15.5, "moment_μB": 0.0}, "moving_most_across_the_top": "the guest", "at_the_end": {"neighbours": {"Ir": {"count": 2, "shortest_Å": 2.48, "mean_Å": 2.52}, "Ta": {"count": 5, "shortest_Å": 2.46, "mean_Å": 2.54}}, "charge_e": -0.55, "volume_Å³": 14.7, "moment_μB": 0.0}, "jump_Å": 2.45, "neighbours_left_behind": 7, "other_atoms_that_moved_over_1_Å": [], "band": [[0.0, 0.0], [0.3, 0.15], [0.7, 0.64], [1.1, 1.16], [1.6, 1.39], [2.1, 1.17], [2.5, 1.04]], "other_bands'_tops_eV": ["1.39", "1.86 (unfinished)", "1.86 (unfinished)", "1.87 (unfinished)"], "moved_with_spin": false, "rise_in_the_cell's_pressure_from_start_to_top_GPa": 0.61}}, {"cell": 2, "solution_energy_eV": {"r²SCAN": -1.03, "PBEsol": -1.16, "RPBE": -0.87}, "barrier_eV": {"r²SCAN": 2.18, "PBEsol": 2.12, "RPBE": 2.01}, "top_over_the_element_eV": {"r²SCAN": 1.15, "PBEsol": 0.96, "RPBE": 1.14}, "end_over_start_eV": {"r²SCAN": 1.95, "PBEsol": 1.98, "RPBE": 1.86}, "log10_of_the_hop's_rate_per_s": {"100 °C": {"r²SCAN": -16.5, "PBEsol": -15.8, "RPBE": -14.2, "spread": 2.3}, "400 °C": {"r²SCAN": -3.2, "PBEsol": -2.8, "RPBE": -1.9, "spread": 1.3}}, "in_r²SCAN": {"start's_distance_from_the_void_Å": 0.2, "at_the_start": {"neighbours": {"Ir": {"count": 5, "shortest_Å": 2.49, "mean_Å": 2.61}, "Ta": {"count": 6, "shortest_Å": 2.62, "mean_Å": 2.86}}, "charge_e": 0.15, "volume_Å³": 12.6, "moment_μB": 0.0, "atoms_near": "Ir 1.34 2.10 0.08; Ir -0.29 -1.14 2.25; Ir 2.44 -0.44 0.66; Ta -0.47 -0.60 -2.51; Ir -1.66 -2.03 -0.13; Ta -2.26 0.45 1.45; Ir -2.58 0.39 -1.04; Ta 0.93 -2.67 0.51; Ta -0.95 2.56 -1.00; Ta 2.22 0.36 -1.93; Ta 0.90 1.13 2.71"}, "host_atoms_displaced_over_1_Å_at_the_start": {}, "rise_in_the_cell's_pressure_on_insertion_GPa": 1.55, "estimated_change_at_a_relaxed_volume_eV": {"solution_energy": -0.04, "barrier": -0.03}, "at_the_top": {"neighbours": {"Ir": {"count": 3, "shortest_Å": 2.37, "mean_Å": 2.52}, "Ta": {"count": 5, "shortest_Å": 2.51, "mean_Å": 2.74}}, "charge_e": -0.05, "volume_Å³": 13.3, "moment_μB": 0.0, "atoms_near": "Ir 1.67 0.34 -1.64; Ir -0.89 0.70 2.16; Ta -2.04 -1.44 0.20; Ta 1.63 -0.57 1.83; Ta -0.89 0.93 -2.23; Ir 0.19 -2.58 0.98; Ta -0.39 2.81 0.37; Ir -2.70 1.61 0.01; Ta 2.59 1.88 0.44; Ir 2.72 -2.04 -0.63; Ir -2.36 -1.28 -2.29"}, "moving_most_across_the_top": "the guest", "at_the_end": {"neighbours": {"Ir": {"count": 3, "shortest_Å": 2.37, "mean_Å": 2.54}, "Ta": {"count": 5, "shortest_Å": 2.53, "mean_Å": 2.63}}, "charge_e": -0.29, "volume_Å³": 13.5, "moment_μB": 0.0}, "jump_Å": 2.72, "neighbours_left_behind": 7, "other_atoms_that_moved_over_1_Å": [], "band": [[0.0, 0.0], [0.4, 0.5], [1.0, 1.51], [1.8, 2.04], [2.1, 2.23], [2.4, 2.19], [2.7, 2.03]], "other_bands'_tops_eV": ["2.26", "2.30", "3.11", "3.01 (unfinished)"], "proposed_paths_that_gave_no_band": 2, "moved_with_spin": false, "rise_in_the_cell's_pressure_from_start_to_top_GPa": 0.48}}, {"cell": 2, "took_the_site_of_a_host_atom": "Ta", "solution_energy_eV": {"r²SCAN": 0.49, "PBEsol": 0.33, "RPBE": 0.46}, "barrier_eV": {"r²SCAN": 1.93, "PBEsol": 1.92, "RPBE": 1.9}, "top_over_the_element_eV": {"r²SCAN": 2.41, "PBEsol": 2.25, "RPBE": 2.36}, "end_over_start_eV": {"r²SCAN": 1.77, "PBEsol": 1.82, "RPBE": 1.76}, "log10_of_the_hop's_rate_per_s": {"100 °C": {"r²SCAN": -13.1, "PBEsol": -13.1, "RPBE": -12.8, "spread": 0.3}, "400 °C": {"r²SCAN": -1.3, "PBEsol": -1.3, "RPBE": -1.1, "spread": 0.2}}, "in_r²SCAN": {"start's_distance_from_the_void_Å": 1.9, "at_the_start": {"neighbours": {"Ir": {"count": 5, "shortest_Å": 2.49, "mean_Å": 2.7}, "Ta": {"count": 6, "shortest_Å": 2.79, "mean_Å": 2.96}}, "charge_e": 0.32, "volume_Å³": 12.6, "moment_μB": 0.0, "atoms_near": "Ir -1.28 -2.00 -0.76; Ir -0.21 0.10 2.60; Ir 0.49 1.64 -1.99; Ir 1.60 -2.25 -0.21; Ta 1.75 2.09 0.59; Ta 2.29 -0.57 1.69; Ta -2.76 0.63 -0.74; Ta 2.67 0.06 -1.21; Ir -0.87 2.84 -0.17; Ta -0.07 -2.57 1.67; Ir -2.59 -0.60 1.60; Ta -0.99 -0.05 -2.96"}, "host_atoms_displaced_over_1_Å_at_the_start": {"Ir": 1, "Ta": 2}, "rise_in_the_cell's_pressure_on_insertion_GPa": 2.5, "estimated_change_at_a_relaxed_volume_eV": {"solution_energy": -0.11, "barrier": -0.03}, "at_the_top": {"neighbours": {"Ir": {"count": 5, "shortest_Å": 2.4, "mean_Å": 2.59}, "Ta": {"count": 3, "shortest_Å": 2.58, "mean_Å": 2.66}}, "charge_e": 0.05, "volume_Å³": 12.9, "moment_μB": 0.0, "atoms_near": "Ir -0.35 -0.39 -2.34; Ir 0.43 2.32 0.58; Ir -2.14 0.98 0.66; Ta 0.96 -2.38 0.31; Ta 2.55 0.57 0.69; Ta -0.16 -0.45 2.67; Ir 2.28 -0.94 -1.40; Ir -1.71 -2.25 0.28; Ta -1.91 2.09 -1.90"}, "moving_most_across_the_top": "Ir, 2.4 Å from the guest", "at_the_end": {"neighbours": {"Ir": {"count": 5, "shortest_Å": 2.41, "mean_Å": 2.6}, "Ta": {"count": 3, "shortest_Å": 2.6, "mean_Å": 2.71}}, "charge_e": 0.08, "volume_Å³": 13.0, "moment_μB": 0.0}, "jump_Å": 2.07, "neighbours_left_behind": 6, "other_atoms_that_moved_over_1_Å": ["Ta 1.3", "Ir 1.2", "Ir 1.1"], "band": [[0.0, 0.0], [0.0, -0.02], [0.3, 0.31], [0.5, 0.44], [0.4, 0.75], [0.7, 1.57], [1.2, 1.89], [1.7, 1.9], [1.9, 1.99], [2.1, 1.85]], "other_bands'_tops_eV": ["2.66 (unfinished)", "3.50 (unfinished)", "4.02 (unfinished)"], "moved_with_spin": false, "rise_in_the_cell's_pressure_from_start_to_top_GPa": 0.34}}, {"cell": 3, "solution_energy_eV": {"r²SCAN": -0.32, "PBEsol": -0.51, "RPBE": -0.25}, "barrier_eV": {"r²SCAN": 0.99, "PBEsol": 0.96, "RPBE": 0.93}, "top_over_the_element_eV": {"r²SCAN": 0.68, "PBEsol": 0.45, "RPBE": 0.68}, "end_over_start_eV": {"r²SCAN": 0.86, "PBEsol": 0.72, "RPBE": 0.84}, "log10_of_the_hop's_rate_per_s": {"100 °C": {"r²SCAN": -0.5, "PBEsol": -0.1, "RPBE": 0.3, "spread": 0.8}, "400 °C": {"r²SCAN": 5.7, "PBEsol": 5.9, "RPBE": 6.2, "spread": 0.5}}, "in_r²SCAN": {"start's_distance_from_the_void_Å": 0.6, "at_the_start": {"neighbours": {"Ir": {"count": 4, "shortest_Å": 2.48, "mean_Å": 2.57}, "Ta": {"count": 6, "shortest_Å": 2.66, "mean_Å": 2.93}}, "charge_e": 0.11, "volume_Å³": 13.3, "moment_μB": 0.0, "atoms_near": "Ir -2.00 1.45 -0.26; Ir 1.23 -2.16 -0.06; Ir -0.22 -0.90 -2.39; Ta 2.43 0.66 0.83; Ir 0.70 -0.39 2.62; Ta 0.36 2.83 -0.09; Ta -1.30 1.23 2.25; Ta -2.49 -1.25 -0.89; Ta -1.12 -2.10 1.80; Ta 2.50 -0.78 -1.96; Ir 2.42 1.99 -1.65"}, "host_atoms_displaced_over_1_Å_at_the_start": {"Ir": 2}, "rise_in_the_cell's_pressure_on_insertion_GPa": 2.11, "estimated_change_at_a_relaxed_volume_eV": {"solution_energy": -0.08, "barrier": 0.02}, "at_the_top": {"neighbours": {"Ir": {"count": 4, "shortest_Å": 2.44, "mean_Å": 2.58}, "Ta": {"count": 6, "shortest_Å": 2.58, "mean_Å": 2.91}}, "charge_e": 0.06, "volume_Å³": 13.2, "moment_μB": 0.0, "atoms_near": "Ir -0.19 -2.30 -0.78; Ir -1.96 0.28 1.54; Ir 2.38 0.87 -0.05; Ta 0.35 1.87 1.75; Ta 1.19 0.13 -2.47; Ta -2.40 -0.40 -1.34; Ir -1.85 2.10 -0.50; Ta 1.78 -0.56 2.28; Ta 2.46 -1.94 -0.31; Ta 0.44 2.98 -1.29; Ta -2.38 -2.38 0.85; Ir -0.97 1.53 -3.07; Ir -0.97 -1.45 -3.14"}, "moving_most_across_the_top": "the guest", "at_the_end": {"neighbours": {"Ir": {"count": 5, "shortest_Å": 2.47, "mean_Å": 2.61}, "Ta": {"count": 6, "shortest_Å": 2.59, "mean_Å": 2.89}}, "charge_e": 0.18, "volume_Å³": 11.9, "moment_μB": 0.0}, "jump_Å": 2.7, "neighbours_left_behind": 5, "other_atoms_that_moved_over_1_Å": ["Ta 1.2"], "band": [[0.0, 0.0], [0.4, 0.09], [0.9, 0.23], [1.3, 0.5], [1.8, 0.86], [2.1, 0.97], [2.5, 0.88], [2.7, 0.75], [2.7, 0.89]], "band's_warnings": ["neb_end_point"], "other_bands'_tops_eV": ["1.02", "2.62 (unfinished)", "3.12 (unfinished)", "1.46 (unfinished)"], "moved_with_spin": false, "rise_in_the_cell's_pressure_from_start_to_top_GPa": -0.19}}, {"cell": 3, "solution_energy_eV": {"r²SCAN": -0.71, "PBEsol": -0.77, "RPBE": -0.52}, "barrier_eV": {"PBEsol": 1.56, "RPBE": 1.56}, "top_over_the_element_eV": {"PBEsol": 0.78, "RPBE": 1.04}, "end_over_start_eV": {"PBEsol": 1.24, "RPBE": 1.31}, "log10_of_the_hop's_rate_per_s": {"100 °C": {"r²SCAN": -8.7, "PBEsol": -8.1, "RPBE": -8.2, "spread": 0.6}, "400 °C": {"r²SCAN": 1.2, "PBEsol": 1.5, "RPBE": 1.5, "spread": 0.3}}, "in_r²SCAN": {"start's_distance_from_the_void_Å": 0.3, "at_the_start": {"neighbours": {"Ir": {"count": 4, "shortest_Å": 2.4, "mean_Å": 2.51}, "Ta": {"count": 5, "shortest_Å": 2.66, "mean_Å": 2.72}}, "charge_e": 0.03, "volume_Å³": 12.2, "moment_μB": 0.0, "atoms_near": "Ir 0.90 -1.96 1.06; Ir -1.73 1.63 0.56; Ir -1.43 -1.80 -1.03; Ta -1.22 1.22 -2.02; Ir 1.57 0.68 -2.06; Ta 0.91 2.55 -0.29; Ta 2.62 0.27 0.70; Ta 0.24 0.74 2.62; Ta 1.17 -1.81 -1.72; Ta -1.89 -2.52 1.48; Ta -3.51 -0.28 -0.63"}, "host_atoms_displaced_over_1_Å_at_the_start": {}, "rise_in_the_cell's_pressure_on_insertion_GPa": 1.87, "estimated_change_at_a_relaxed_volume_eV": {"solution_energy": -0.07, "barrier": -0.01}, "at_the_top": {"neighbours": {"Ir": {"count": 3, "shortest_Å": 2.39, "mean_Å": 2.51}, "Ta": {"count": 5, "shortest_Å": 2.59, "mean_Å": 2.75}}, "charge_e": -0.11, "volume_Å³": 14.2, "moment_μB": 0.0, "atoms_near": "Ir 1.45 1.88 -0.25; Ir 0.07 -1.45 -1.97; Ta -1.27 0.61 2.17; Ta -0.40 -2.48 0.79; Ir 2.26 -1.47 0.19; Ta -2.20 -0.04 -1.69; Ta 1.70 0.87 2.10; Ta 0.65 1.13 -2.60; Ir 0.92 -1.57 2.81; Ta -3.14 -1.30 0.83"}, "moving_most_across_the_top": "Ir, 2.4 Å from the guest", "at_the_end": {"neighbours": {"Ir": {"count": 3, "shortest_Å": 2.42, "mean_Å": 2.65}, "Ta": {"count": 6, "shortest_Å": 2.6, "mean_Å": 2.81}}, "charge_e": -0.2, "volume_Å³": 15.0, "moment_μB": 0.0}, "jump_Å": 1.89, "neighbours_left_behind": 4, "other_atoms_that_moved_over_1_Å": ["Ir 2.1", "Ta 1.1"], "band": [[0.0, 0.0], [0.5, 0.21], [1.0, 0.46], [1.6, 0.53], [1.7, 0.82], [1.7, 1.19], [1.8, 1.57], [1.9, 1.42], [1.9, 1.29]], "other_bands'_tops_eV": ["1.57", "1.65", "1.78", "1.85 (unfinished)", "2.11 (unfinished)"], "moved_with_spin": false, "rise_in_the_cell's_pressure_from_start_to_top_GPa": 0.08}}], "run_times": ["a search for paths on the learned potential PET-MAD-S 1.6 (101 atoms): 3,561 s on 16 vCPUs (AMD EPYC).", "r²SCAN relaxations and elastic bands in our DFT code, for a guest in a void, 12 runs (101 atoms): 61 to 175 s each on one H100.", "searches for saddles and their ends with a learned potential, and not DFT, 6 runs (101 atoms): 18 to 101 s each on one shared H100.", "searches for lower electronic states, and single points in r²SCAN, PBEsol and RPBE, in our DFT code, 7 runs (100 to 101 atoms): 60 to 219 s each on one H100.", "r²SCAN relaxation of an element's crystal in our DFT code (4 atoms): 35 s on 8 vCPUs (AMD EPYC 9755).", "PBEsol relaxation of an element's crystal in our DFT code (4 atoms): 36 s on 8 vCPUs (AMD EPYC 9755).", "RPBE relaxation of an element's crystal in our DFT code (4 atoms): 27 s on 8 vCPUs (AMD EPYC 9755).", "searches for lower electronic states, and single points in r²SCAN, PBEsol and RPBE, in our DFT code, 2 runs (100 atoms): 58 to 59 s each on one H200."]}